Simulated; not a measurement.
{"fragment": "AlI3", "formula": "AlI3", "face": "Mo(111)", "about": "Part of a network of reactions for the thermal atomic layer deposition of Mo on itself. The slab was cut from the crystal at rev-vdW-DF2's lattice (a = 3.149 Å), and is 9.7 Å thick, with its lowest 50% of atoms held. In rev-vdW-DF2 its surface energy is 8% above that of the lowest face that was tried, (110). In rev-vdW-DF2's tests of this slab with Cl, CO and an adatom, a finer k-mesh than the energies' moved an energy of adsorption by up to 0.03 eV (1.5%), a wider cell (where the site was the same) by 0.010 eV (0.6%), and more held layers by 0.06 eV (3.7%), where the percentages are of those energies' mean size.", "method": "Plane-wave PAW DFT. rev-vdW-DF2 made the structures and vibrations, from starts that learned potentials proposed, and r²SCAN+rVV10, optB88-vdW and RPBE are single points on those structures. optB88-vdW is close kin to rev-vdW-DF2, so their agreement shows little, and RPBE has no dispersion, so it binds large fragments too weakly. A star marks what is adsorbed. Each fragment is alone in its cell on a clean face, where a film that grows is crowded and rough. Energies are electronic, with no zero-point energy unless they say so. The slab is Mo84, with its lowest 42 atoms held, in a cell of 1.20 nm² by 25 Å, with a dipole correction. Its k-mesh is 2×2 shifted for structures and 3×3 shifted for energies, which are extrapolated from a Gaussian smearing of 0.2 eV. Each energy had a search for lower electronic states. rev-vdW-DF2's also tested for a magnet, and the other methods have spin only where it found one. Free molecules and solids were relaxed in rev-vdW-DF2 too, in cells and meshes of their own, and each method has one cutoff for them and the slab. Atoms count as bonded within 1.22 times the sum of their covalent radii plus 0.1 Å, and hollows of different stacking aren't told apart. Wavenumbers are with the slab held still, so by the reduced mass the stretch of a bond to one of its atoms is too low, by up to about half where that atom is much the lighter.", "search": "The learned potential PET-MAD relaxed 112 starts, which were made by bringing the free molecule down onto the face, and as that could put its centre on the slab, 48 more that were docked. It then tried 64 changes to the lowest. Another learned potential relaxed 144 more starts. DFT relaxed 3 of the proposed structures.", "known_errors": ["Against 9 binding energies of H, O and small molecules on Ru, Rh and Ir, derived from measurements, the mean absolute error was 0.33 eV (29% of the mean size) in rev-vdW-DF2, 0.49 (43%) in r²SCAN+rVV10, 0.33 (29%) in optB88-vdW and 0.29 (25%) in RPBE. In rev-vdW-DF2, all of them were too strong. RPBE's error is mostly that of NH₃ and two alkanes, which it binds too weakly or not at all. In rev-vdW-DF2, 7 differences between them of over 0.2 eV (0.61 on average) were 25% off, and 100% had the right sign. So rev-vdW-DF2 missed our pass mark (0.2 eV and 25%, with differences under 50% off and 85% right in sign). Trends between faces are barely tested. No measured case had a halogen, a precursor or a large ligand, or was on Mo or a compound.", "In all 26 whole reactions that were checked against tabulated enthalpies (of metal halides, carbonyls and RuO₄), all four methods put the way from the gaseous precursor to the film too far uphill, by a mean 1.6 to 1.9 eV a molecule (47% to 57% of the mean size). Their spread doesn't show this error, and how it's shared among the steps is unknown.", "A random 75 early fragments were searched again, about three times as hard and from another seed. In rev-vdW-DF2 that found a state over 0.1 eV lower (3% of a mean formation energy) in 6 of them, by at most 0.8 eV. The larger ones among them had had about 50 to 65 starts on PET-MAD, where later ones have 112."], "first_starts_that_became_something_else_on_PET-MAD": {"AlI* + 2 I*": 61, "Al* + 3 I*": 32, "AlI2* + I*": 13}, "adsorption_energy_eV": {"reaction": "AlI3(g) → AlI3*", "rev-vdW-DF2": -4.64, "r²SCAN+rVV10": -5.09, "optB88-vdW": -4.56, "RPBE": -3.38, "range": "1.71 eV, 39% of their mean size (0.53 eV without RPBE)", "signs": "agree"}, "formation_energy_eV": {"reaction": "Al(solid) + 3 HI(g) → AlI3* + 1.5 H2(g)", "rev-vdW-DF2": -7.36, "r²SCAN+rVV10": -7.93, "optB88-vdW": -7.52, "RPBE": -6.05, "range": "1.88 eV, 26% of their mean size (0.57 eV without RPBE)", "signs": "agree"}, "desorption": {"about": "Whole, by detailed balance with an ideal gas, assuming that every collision sticks with no barrier, on 15 sites a nm². It may react sooner. The adsorbate's atoms vibrate harmonically on a rigid slab, with imaginary modes and those under 50 cm⁻¹ raised to that, which understates the entropy of what is loosely bound.", "°C": [200, 300, 400], "rev-vdW-DF2_zero_point_change_on_adsorbing_eV": 0.01, "free_energy_of_adsorption_at_10_Pa_eV": {"rev-vdW-DF2": [-3.28, -3.01, -2.74], "r²SCAN+rVV10": [-3.73, -3.46, -3.2], "optB88-vdW": [-3.2, -2.93, -2.67], "RPBE": [-2.02, -1.75, -1.48]}, "log10_rate_constant_per_s": {"rev-vdW-DF2": [-31.3, -22.9, -17.0], "r²SCAN+rVV10": [-36.2, -26.9, -20.4], "optB88-vdW": [-30.5, -22.2, -16.4], "RPBE": [-17.9, -11.8, -7.5], "range": [18.3, 15.1, 12.9], "range_without_RPBE": [5.7, 4.7, 4.0]}}, "in_rev-vdW-DF2": {"bonded": "Al to 7 Mo; I to 1 Mo (×3)", "bonds_to_the_slab_Å": {"Al1–Mo(s)": [2.66, 2.81, 2.82, 2.82, 3.1, 3.11, 3.12], "I2–Mo(s)": [2.73], "I3–Mo(s)": [2.73], "I4–Mo(s)": [2.73]}, "own_bonds_Å": {"Al1–I2": 2.9, "Al1–I3": 2.91, "Al1–I4": 2.91}, "bader_charge_e": -0.46, "bader_charges_e": {"Al1": 1.05, "I2": -0.51, "I3": -0.5, "I4": -0.5}, "work_function_eV": {"clean": 4.27, "with_it": 4.55}, "d_band_centre_of_the_bonded_atoms_when_clean_eV": -0.17, "largest_move_of_a_slab_atom_Å": 0.13, "wavenumbers_cm-1": "22 23 23 46 46 70 116 117 123 201 203 255", "poses_and_their_eV_above_it_on_the_structures_mesh": [["Al to 7 Mo; I to 1 Mo (×3)", 0.0], ["Al to 4 Mo; I to 1 Mo (×3)", 0.55]], "structure_Å": "Al1 0.00 0.00 1.10; I2 2.29 -0.44 2.83; I3 -1.54 -1.77 2.83; I4 -0.78 2.22 2.83; Mo(s) 0.01 0.00 -1.56; Mo(s) -2.48 0.49 -0.69; Mo(s) 0.84 -2.40 -0.69; Mo(s) 1.68 1.92 -0.69; Mo(s) -0.86 2.49 0.11; Mo(s) 2.60 -0.50 0.11; Mo(s) -1.73 -1.99 0.11"}, "run_times": ["a search for a fragment's poses with the learned potential PET-MAD (88 atoms): 962 s on 16 vCPUs (Intel Xeon).", "relaxations with a learned potential, and not DFT (88 atoms): 28 s on one shared H100.", "rev-vdW-DF2 relaxation of a slab, 4 runs (84 to 88 atoms): 71 to 155 s each on 16 vCPUs (AMD EPYC, Intel Xeon).", "rev-vdW-DF2 single point on a slab, with a search for lower electronic states, 3 runs (84 to 88 atoms): 55 to 929 s each on 16 vCPUs (AMD EPYC, Intel Xeon).", "r²SCAN+rVV10 single point on a slab, with a search for lower electronic states, 2 runs (84 to 88 atoms): 183 to 453 s each on 16 vCPUs (AMD EPYC, Intel Xeon).", "optB88-vdW single point on a slab, with a search for lower electronic states, 2 runs (84 to 88 atoms): 81 to 115 s each on 16 vCPUs (Intel Xeon).", "RPBE single point on a slab, with a search for lower electronic states, 2 runs (84 to 88 atoms): 127 to 168 s each on 16 vCPUs (Intel Xeon).", "rev-vdW-DF2 force constants of an adsorbate by finite differences in the DFT code (88 atoms): 601 s on 16 vCPUs (AMD EPYC)."]}